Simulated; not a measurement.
{"formula": "CaCu2Ga3", "space_group": "P6/mmm", "property": "relaxed structure and formation energy", "method": {"name": "r²SCAN", "program": "dft", "known_error": "On alloys and other crystals with few anions or none in our tests, it missed measured formation enthalpies by 0.05 eV per atom and volumes by 1.5% on average. Its competing phases and elements may have used one too. Put on one zero, their energies agreed within 0.13 meV per atom in nine of ten, but about one magnetic run in fifty ended in another state."}, "notes": ["A learned potential took the relaxation's first steps, and DFT finished it. No distortion of lower symmetry was looked for, except any that an order of spins or orbitals brings, so the crystal may be unstable against one.", "The hull is built from a list of measured and predicted phases of these elements, in the same method. Most of those were relaxed by a learned potential and then loosely by DFT, which in a few left the potential's cell as it was.", "In our tests the cohesive energies of 22 transition metals missed by 0.4 eV per atom on average, and a compound carries its elements' errors in proportion.", "The states at the Fermi level are averaged over about 0.1 eV.", "The formation energy is relative to fcc Ca, fcc Cu and α-Ga.", "Our list of phases has no other structure of this formula, so none was compared."], "structure": {"cell": {"a": 5.325, "c": 4.042}, "sites": [["Ca", "1a", 0, 0, 0], ["Cu", "2c", "1/3", "2/3", 0], ["Ga", "3g", 0.5, 0, 0.5]], "relaxed_in": "r²SCAN", "before_relaxation": {"source": "a calculated one from the Alexandria database", "space_group": "P6/mmm", "cell": {"a": 5.384, "c": 4.101}, "sites": [["Ca", "1a", 0, 0, 0], ["Cu", "2c", "1/3", "2/3", 0], ["Ga", "3g", 0.5, 0, 0.5]]}}, "values": {"formation_energy_eV_per_atom": -0.345, "energy_above_hull_meV_per_atom": 18, "cohesive_energy_eV_per_atom": 3.41, "band_gap_eV": 0.0, "states_at_fermi_level_per_eV_per_atom": 0.24, "unenhanced_sommerfeld_coefficient_mJ_per_K2_per_mol_of_atoms": 0.56, "density_g_per_cm3": 6.3, "volume_Å3_per_atom": 16.54, "magnetic_order": "none", "dimensions_of_bonding": 3, "is_polar": false, "nearest_neighbours_Å": {"Cu–Ga": 2.54, "Ca–Cu": 3.07}, "neighbours": {"Ca": "6 Cu at 3.07 Å and 12 Ga at 3.34 Å", "Cu": "6 Ga at 2.54 Å, 3 Ca at 3.07 Å and 3 Cu at 3.07 Å", "Ga": "4 Cu at 2.54 Å, 4 Ga at 2.66 Å and 4 Ca at 3.34 Å [icosahedron]"}, "lowest_mixture_of_other_formulas": [{"formula": "CaCuGa3", "space_group": "Cmcm", "share_of_atoms": 0.595, "formation_energy_eV_per_atom": -0.424, "structure_is_from": "Alexandria"}, {"formula": "CaCu9Ga4", "space_group": "I4/mcm", "share_of_atoms": 0.333, "formation_energy_eV_per_atom": -0.201, "structure_is_from": "Alexandria"}, {"formula": "CaGa2", "space_group": "P6_3/mmc", "share_of_atoms": 0.071, "formation_energy_eV_per_atom": -0.601, "structure_is_from": "the Materials Project"}], "energy_above_that_mixture_meV_per_atom": 18}, "notes_on_the_results": {"notes": ["The relaxed crystal is itself among the listed phases, one from Alexandria.", "No lower state came from starting with parallel spins."]}, "run_times": {"relaxation_and_ground_state": ["The learned potential PET-MAD, first guess at the structure, which DFT may not use (6 atoms): 11 s on 4 vCPUs (AMD EPYC).", "r²SCAN single point, 5 runs (6 atoms): from 6 s (441 k-points, light settings) to 15 s (1,200 k-points) on 4 vCPUs (AMD EPYC), summing to 46 s.", "r²SCAN relaxation (6 atoms, 441 k-points, 5 steps): 14 s on 4 vCPUs (AMD EPYC).", "r²SCAN relaxation (6 atoms, 1,200 k-points, 4 steps): 9 s on 16 vCPUs (AMD EPYC).", "r²SCAN single point with band energies (6 atoms, 640 k-points, bands at 192 k-points): 13 s on 4 vCPUs (AMD EPYC).", "Together these used 8.0 vCPU-minutes."]}}